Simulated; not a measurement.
{"formula": "Cd3ZnCl8", "space_group": "R-3m", "property": "electric field gradients and quadrupole couplings", "method": {"name": "r²SCAN+rVV10", "program": "dft", "known_error": "In our tests on 74 crystals, 83 quadrupole couplings of various elements lay typically 10% from the measured ones, and within 25% four times in five, though small ones can be far off."}, "notes": ["The gradients are for atoms at rest. Vzz is the tensor's principal value of largest size. A coupling is the size of eQVzz/h, for the isotope's tabulated quadrupole moment Q (Stone, IAEA, INDC(NDS)-0833, 2021). A site's number counts its element's sites in the structure's order.", "The remaining notes are on the crystal's structure and ground state.", "The gap of a halide in r²SCAN+rVV10 is typically 25 to 35% too narrow, by our tests."], "caution": "Some of these results are doubtful; see the notes after them.", "values": {"sites": {"Cd": {"Vzz_1e21_V_per_m2": 2.8, "asymmetry": 0.12}, "Zn": {"Vzz_1e21_V_per_m2": 0.46, "asymmetry": 0.0, "isotope": "67Zn", "quadrupole_coupling_size_MHz": 1.36, "highest_NQR_line_MHz": 0.408}, "Cl1": {"Vzz_1e21_V_per_m2": -1.95, "asymmetry": 0.0, "Vzz_axis": "along c", "isotope": "35Cl", "quadrupole_coupling_size_MHz": 3.85, "highest_NQR_line_MHz": 1.93}, "Cl2": {"Vzz_1e21_V_per_m2": -3.36, "asymmetry": 0.89, "Vzz_axis": "along c", "isotope": "35Cl", "quadrupole_coupling_size_MHz": 6.64, "highest_NQR_line_MHz": 3.74}}}, "structure": {"cell": {"a": 7.523, "c": 17.482}, "sites": [["Cd", "9d", 0.5, 0, 0.5], ["Zn", "3b", 0, 0, 0.5], ["Cl", "6c", 0, 0, 0.2495], ["Cl", "18h", 0.1576, 0.8424, 0.5803]], "relaxed_in": "r²SCAN+rVV10", "starting_structure": "a calculated one from the Alexandria database"}, "ground_state": {"method": "r²SCAN+rVV10", "program": "dft", "energy_above_hull_meV_per_atom": 13, "magnetic_order": "none"}, "notes_on_the_results": {"notes": ["By Löwdin's projections, Cl1's p orbital along the axis of Vzz holds 1.90 electrons, and the two across it 1.87 each on average; Cl2's p orbital along the axis of Vzz holds 1.91 electrons, and the two across it 1.87 each on average. These counts move charge from anions to cations, so they compare only between sites with like neighbours, and to about 0.03 electron. In our tests an imbalance of under 0.2 electron followed the gradient poorly.", "Where the asymmetry is near 1, Vzz's sign and axis say little."]}, "run_times": {"this_property": ["r²SCAN+rVV10 single point with electric field gradients (12 atoms, 5×5×5 k-mesh): 20 s on 4 vCPUs (Intel Xeon).", "r²SCAN+rVV10 single point (12 atoms, 5×5×5 k-mesh): 22 s on 4 vCPUs (Intel Xeon).", "Together these used 2.8 vCPU-minutes."]}}